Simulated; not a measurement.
{"formula": "Zn3Ta2O8", "space_group": "C2/c", "property": "Bader charges", "method": {"name": "r²SCAN, with Bader's analysis of the density", "program": "our DFT code", "known_error": "In our tests on over 100 crystals, our DFT code's and VASP's mean charges of an element differed by 0.01 e in the median, and by about 0.3 e at most, in perchlorates, where our DFT code's match a calculation with all the electrons."}, "notes": ["Sites are numbered by element in the order of the structure's list, and are given only where an element's atoms differ by 0.05 e or more.", "A Bader charge is not an oxidation state: in a salt it's usually smaller, and in an alloy it also counts how the atoms share the space.", "Our own script averages the atoms' charges, and gives any maximum of the density on a bond between two like atoms of a non-metal or metalloid to those atoms.", "The values leave out spin–orbit coupling.", "The remaining notes are on the crystal's structure and ground state.", "In a wide-gap oxide of Ti, V, Nb, Ta, Mo or W, the gap in r²SCAN is typically 0 to 15% below the measured edge of absorption, by our tests."], "structure": {"cell": {"a": 8.865, "b": 8.411, "c": 9.504, "beta": 116.09}, "sites": [["Zn", "4e", 0, 0.2378, 0.25], ["Zn", "8f", 0.1579, 0.4778, 0.9954], ["Ta", "8f", 0.0813, 0.1424, 0.6272], ["O", "8f", 0.0401, 0.1014, 0.1045], ["O", "8f", 0.0547, 0.3639, 0.5905], ["O", "8f", 0.15, 0.1345, 0.8552], ["O", "8f", 0.1968, 0.3767, 0.3548]], "relaxed_in": "r²SCAN", "starting_structure": "a calculated one from the Materials Project"}, "values": {"mean_charges_e": {"Zn": 1.37, "Ta": 3.02, "O": -1.27}, "charges_of_unlike_sites_e": {"O1": -1.29, "O2": -1.24, "O3": -1.29, "O4": -1.25}, "mean_basin_volumes_Å3": {"Zn": 10.6, "Ta": 9.2, "O": 13.6}}, "ground_state": {"method": "r²SCAN", "program": "our DFT code", "energy_above_hull_meV_per_atom": 0, "magnetic_order": "none"}, "run_times": {"this_property": ["Our DFT code, r²SCAN single point with Bader charges (26 atoms, 144 k-points): 10 s on 16 vCPUs (AMD EPYC)."]}}